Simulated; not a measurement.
{"formula": "La2Rh2Sn", "space_group": "P4/mbm", "property": "band gap", "method": {"name": "HSE06, without phonons or spin–orbit coupling", "program": "dft", "known_error": "In our tests HSE06 closed several narrow gaps, of up to 0.3 eV, and an optical one of 0.75 eV. A zero can also be false where the real crystal has a lower symmetry."}, "caution": "The crystal's structure or ground state is in some doubt; see the notes after the results.", "values": {"band_gap_eV": 0.0, "band_gap_with_spin_orbit_eV": null}, "structure": {"cell": {"a": 7.63, "c": 3.996}, "sites": [["La", "4g", 0.1731, 0.6731, 0], ["Rh", "4h", 0.3633, 0.8633, 0.5], ["Sn", "2b", 0, 0, 0.5]], "relaxed_in": "r²SCAN", "starting_structure": "a calculated one from the Alexandria database"}, "ground_state": {"method": "r²SCAN", "program": "dft", "energy_above_hull_meV_per_atom": 47, "band_gap_eV": 0.0, "band_gap_with_spin_orbit_eV": 0.0, "magnetic_order": "none"}, "notes_on_the_results": {"notes": ["HSE06 with spin–orbit coupling wasn't run, since so plain a metal would have no gap with it either.", "The remaining notes are on the crystal's structure and ground state.", "Another structure of this formula, one from Alexandria in space group C2/c, lies 41 meV per atom below the crystal."]}, "run_times": {"this_property": ["HSE06 single point with band energies (10 atoms, 64 k-points, bands at 7 k-points): 48 s on 16 vCPUs (Intel Xeon)."]}}